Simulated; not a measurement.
{"formula": "LaNiI", "space_group": "P-3m1", "property": "refractive index and optical absorption", "method": {"name": "r²SCAN with spin–orbit coupling, by independent particles, with the shift that would give HSE06's gap without the coupling, and without excitons, local fields or phonons", "program": "dft", "known_error": "In our tests it missed 15 measured gaps of compounds of Tl, Pb or Bi by 0.4 eV on average, mostly too low, and eight refractive indices were 4% too high."}, "notes": ["Each transition is smeared by 0.1 eV, which limits how well an onset is placed.", "Local fields would lower the index and the absorption most for light polarised perpendicular to its layers. In our tests on four layered semiconductors, that index less the one within the layers was 0.2 to 0.6 too high, so a large birefringence may be half the real one, and a small one many times too small or of the wrong sign. r²SCAN misplaces the f levels of La, so the transitions from or to them are unreliable.", "The onsets share the error of HSE06's gap. In our tests on eight compounds of Cr, Fe, Co or Ni without moments, HSE06's gap was always wider than the measured one, by 0.5 to 2.3 eV, about as much as it lay above plain r²SCAN's."], "caution": "Some of these results are doubtful; see the notes after them.", "values": {"refractive_index_at_long_wavelengths": 4.91, "electronic_permittivity": 24.1, "refractive_index_at_589_nm": 2.45, "refractive_index_at_589_nm_by_polarisation": {"across c": 1.92, "along c": 3.37}, "birefringence_at_long_wavelengths": 2.307, "birefringence_at_589_nm": 1.447, "abbe_number": null, "onset_of_direct_absorption_at_1_per_μm_eV": 0.43, "onset_above_band_gap_eV": 0.1, "onset_of_direct_absorption_at_10_per_μm_eV": 0.51, "direct_absorption_at_589_nm_per_μm": 28, "efficiency_of_an_ideal_solar_cell_0.5_μm_thick_by_direct_absorption_percent": 5.9}, "structure": {"cell": {"a": 4.179, "c": 11.641}, "sites": [["La", "2c", 0, 0, 0.1604], ["Ni", "2d", "1/3", "2/3", 0.0159], ["I", "2d", "1/3", "2/3", 0.6468]], "relaxed_in": "r²SCAN+rVV10", "starting_structure": "a calculated one from the Alexandria database"}, "ground_state": {"method": "r²SCAN+rVV10", "program": "dft", "energy_above_hull_meV_per_atom": 31, "magnetic_order": "none"}, "notes_on_the_results": {"notes": ["Every transition is moved up by 0.15 eV, which without the coupling would make the least direct gap 0.42 eV, as in HSE06. The coupling leaves r²SCAN's least direct gap as it is. It leaves r²SCAN's band gap as it is, so the band gap is taken as the 0.32 eV in HSE06.", "Up to 7 eV, the mean ε₂, smoothed by 0.1 eV, has peaks of 25 at 0.6 eV, 16 at 1.6 eV, 8.0 at 2.8 eV and 6.2 at 5.8 eV.", "Light of 589 nm lies above the direct gap, so the index there is the real part of a complex one, which we haven't tested and which can change fast with the wavelength. The mean index rises by 0.2702 from 656 to 486 nm, for an Abbe number of 5.4, which doesn't count, since the crystal absorbs at or near those wavelengths.", "Sunlight (AM1.5G) offers 68.6 mA/cm² above the band gap of 0.32 eV, of which a film 500 nm thick on a mirror, with no reflection at its front, absorbs 66.8 by direct transitions. With only the radiative loss of a perfect absorber with that gap, a film's efficiency would be 5.9%.", "Without the coupling, by the same functional and shift, absorption would reach 1 per μm at 0.42 eV, which is 0.10 eV above its band gap of 0.32 eV; at 589 nm the absorption would be 26 per μm and the index 2.48; a film's efficiency would be 5.8%.", "The remaining notes are on the crystal's structure and ground state.", "In r²SCAN+rVV10, a gap as narrow as this crystal's is often half the real one, or less."]}, "run_times": {"this_property": ["r²SCAN single point, 2 runs (6 atoms): 3 s (72 k-points) and 9 s (243 k-points) on 4 vCPUs (Intel Xeon 6975P-C).", "r²SCAN single point with band energies, 3 runs (6 atoms, 144 k-points): from 6 s (bands at 30 k-points) to 19 s (bands at 124 k-points) on 4 vCPUs, summing to 37 s.", "HSE06 single point with band energies, 4 runs (6 atoms, 144 k-points): from 23 s (bands at 6 k-points) to 49 s (bands at 12 k-points) on 16 vCPUs (AMD EPYC), summing to 2.3 min.", "HSE06 single point (6 atoms, 144 k-points): 12 s on 16 vCPUs (AMD EPYC).", "r²SCAN+SOC single point with band energies (6 atoms, 144 k-points, with a search for the band edges over many further k-points): 8 s on 16 vCPUs (AMD EPYC).", "r²SCAN+SOC ground state and band symmetries (6 atoms, 144 k-points): 36 s on 16 vCPUs (Intel Xeon).", "r²SCAN+SOC single point with independent-particle optics (6 atoms, 400 k-points, 10,800-point k-mesh for the optics, 224 bands): 6.4 min on 16 vCPUs (AMD EPYC).", "r²SCAN single point with independent-particle optics (6 atoms, 400 k-points, 10,800-point k-mesh for the optics, 112 bands): 89 s on 16 vCPUs (Intel Xeon).", "r²SCAN single point with independent-particle optics (6 atoms, 225 k-points, 112 bands, k·p interpolation between the k-points): 58 s on 4 vCPUs (Intel Xeon).", "Together these used 3.1 vCPU-hours."]}}